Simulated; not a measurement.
{"property": "binding energies and charge levels of a defect pair", "host": "cubic BN", "formula": "BN", "space_group": "F-43m", "defect": "S on a site of N next to Si on a site of B", "symbol": "S_N–Si_B", "method": "The defects' values and the gaps are calculated by DFT, and not measured. The main ones are the hybrid HSE06's, with PBE0's and r²SCAN's beside them where those were obtained. The program is the DFT code, a plane-wave PAW code, at 420 eV, with one mean-value k-point in each supercell. In every functional the cell is held at r²SCAN's lattice, and the host's sites and the distances between them are r²SCAN's. At each charge r²SCAN relaxed many starts in the small cell (sites, bonds made or broken, spins and random moves), and the best of those in the main cell. HSE06 then relaxed the best few at the charges that might be stable, with further starts where a carrier might settle on one atom. PBE0, whose gap is wider, relaxed HSE06's lowest states again. Charged cells have Kumagai and Oba's correction (Phys. Rev. B 89, 195205), by our own code, with the static permittivity. Band edges are the perfect crystal's in the same functional, a hybrid's from a coarse mesh plus r²SCAN's change to a fine one, and they aren't shifted to the measured gap. As a check of the size, r²SCAN's lowest structures were relaxed again in the large cell. There is no spin–orbit coupling, dispersion term or vibrational energy. Each run's spin is collinear and fixed. Open shells with no net spin were tried only on dangling bonds in a covalent crystal, or where some moments had turned over by themselves. Holes on separate anions were mostly tried only with parallel spins, so their net spin is undecided.", "known_error": "Against 60 measured levels of pairs, most of them in Si and none a deep one in an oxide, this method's HSE06 missed by 0.09 eV on average and by at most 0.42, so close levels or spins may be in the wrong order, and 14 of the 60 came out metastable or at or beyond a band's edge. Against 18 measured binding energies HSE06 missed by 0.21 eV on average and by at most 0.74, nearly always binding too strongly. Other functionals' values weren't checked against measurements. Levels in wide-gap oxides and nitrides are probably less sure, since they move with the share of exact exchange. The large cell moved about 95% of r²SCAN's levels and bindings by 0.09 eV or less, though it tends to move a layered host's further. Searching 61 defects again, with three times the random moves, found a lower state in HSE06 for 5 of them, by 0.2 to 0.5 eV, and at 7 of 183 stable charges.", "definitions": "The two parts are nearest neighbours of their kinds of site, and an interstitial lies beside its partner or on an atom beside it. A binding energy is the separate parts' energy less the pair's, so it's positive where they attract. At a fixed charge the parts share it in the cheapest way that their counted states allow, which may leave a hole (h⁺) or an electron (e⁻) to the crystal. At a given Fermi level each has its own stable charge, and electrons come and go at that level. A neutral defect is the lowest of its neutral state and its charged ones with their carriers given to the crystal, at the band's edge or self-trapped. Each charge has the lowest sites, shape and spin that were found for it, so a level may join states on unlike sites. Levels are thermodynamic. Stable charges, structures and unlabelled values are HSE06's. A level at or just beyond an edge is of a localised state, and may lie inside the real gap, above all where HSE06's is too narrow. Another functional's values are for the same charges, from its own valence band, and may lie outside its own gap. They're left out where no such state was obtained in it, or its lowest isn't counted. A state isn't counted if a carrier has over 30% of its weight spread on the far half of the atoms, so shallow, hydrogen-like levels are missing, and such a donor or acceptor shows as charged across the gap. Nor is one in which the host breaks down at an extreme charge, by joining its anions with more holes than the parts bring or by further atoms leaving their sites, though most that have a milder charge's shape do count, as do most pairs with v_O at +2. Such states weren't searched in full. A state's energy is its cell's less the perfect cell's, with its electrons exchanged at the valence band's top and no reservoir for its atoms. Its nearest atoms are in Å from its middle. An atom's moment is the spin in its share of the cell, which can be a neighbour's dangling bond's. A small v is a vacancy.", "notes_with_values_in_HSE06_unless_they_name_another_method": [], "band_gap_eV": {"HSE06": 5.79, "PBE0": 6.56, "r2SCAN": 5.0}, "binding_energies": {"at_fixed_charge": [{"reaction": "S_N(+1) + Si_B(+1) → S_N–Si_B(+2)", "binding_eV": {"HSE06": -2.12, "PBE0": -2.12, "r2SCAN": -2.11, "r2SCAN_in_the_large_cell": -2.08}}, {"reaction": "S_N(+1) + Si_B(0) → S_N–Si_B(+1)", "binding_eV": {"HSE06": -0.59, "PBE0": -0.54, "r2SCAN": -0.57}}, {"reaction": "S_N(+1) + Si_B(-1) → S_N–Si_B(0)", "binding_eV": {"HSE06": 0.44, "PBE0": 0.43, "r2SCAN": 0.39, "r2SCAN_in_the_large_cell": 0.4}}], "by_fermi_level_in_HSE06": [{"fermi_level": "the valence band's top", "reaction": "S_N(+1) + Si_B(+1) → S_N–Si_B(+2)", "binding_eV": {"HSE06": -2.12}}, {"fermi_level": "mid-gap", "reaction": "S_N(+1) + Si_B(+1) → S_N–Si_B(+2)", "binding_eV": {"HSE06": -2.12}}, {"fermi_level": "the conduction band's bottom", "reaction": "S_N(+1) + Si_B(-1) → S_N–Si_B(0)", "binding_eV": {"HSE06": 0.44}}], "between_neutral_defects_in_HSE06": {"binding_eV": {"HSE06": 0.53}, "with_their_carriers_in_the_crystal": ["S_N(+1)"]}, "further_apart_in_r2SCAN": {"charge": 2, "about": "Some pairings beyond nearest neighbours, on the nearest pair's kinds of site, each relaxed once at its spin, with no search. A negative energy means that it's bound more strongly.", "pairings": [{"sites_apart_Å": 2.99, "energy_above_the_nearest_pair_eV": {"r2SCAN": -1.53}}]}}, "stable_charges_in_HSE06": [2, 1, 0], "charge_transition_levels": [{"transition": "(+2/+1)", "above_valence_band_eV": {"HSE06": 4.23, "PBE0": 4.62, "r2SCAN": 3.54, "r2SCAN_in_the_large_cell": 3.55}, "below_conduction_band_in_HSE06_eV": 1.57}, {"transition": "(+1/0)", "above_valence_band_eV": {"HSE06": 4.67, "PBE0": 5.05, "r2SCAN": 4.15, "r2SCAN_in_the_large_cell": 4.15}, "below_conduction_band_in_HSE06_eV": 1.12}], "parts_alone": {"S_N": {"stable_charges_in_HSE06": [1], "charge_transition_levels": [], "levels_at_or_just_beyond_an_edge_in_HSE06": [{"transition": "(+1/-1)", "above_valence_band_eV": {"HSE06": 5.89, "PBE0": 6.27, "r2SCAN": 5.27, "r2SCAN_in_the_large_cell": 5.28}, "below_conduction_band_in_HSE06_eV": -0.09, "below_conduction_band_in_PBE0_eV": 0.29}]}, "Si_B": {"stable_charges_in_HSE06": [1, -1], "charge_transition_levels": [{"transition": "(+1/-1)", "above_valence_band_eV": {"HSE06": 5.73, "PBE0": 6.11, "r2SCAN": 5.1, "r2SCAN_in_the_large_cell": 5.09}, "below_conduction_band_in_HSE06_eV": 0.06}], "levels_of_metastable_charges_between": [{"transition": "(+1/0)", "above_valence_band_eV": {"HSE06": 5.76, "PBE0": 6.21, "r2SCAN": 5.07}, "below_conduction_band_in_HSE06_eV": 0.03}, {"transition": "(0/-1)", "above_valence_band_eV": {"HSE06": 5.7, "PBE0": 6.01, "r2SCAN": 5.12}, "below_conduction_band_in_HSE06_eV": 0.09}]}}, "states": [{"method": "HSE06", "charge": 2, "stable_for_fermi_levels_eV": [0.0, 4.23], "net_spin_μB": 0, "structure": "One S lies on a 4-fold site of N, with 3 B at 1.79 Å and 1 Si at 1.98 Å. One Si lies on a 4-fold site of B, with 3 N at 1.66 Å and 1 S at 1.98 Å. Those two atoms are 1.98 Å apart.", "energy_eV": {"HSE06": -993.874}, "of_which_Kumagai_Oba_correction_eV": 1.368, "nearest_atoms": ["S -0.57 -0.57 0.57", "Si 0.57 0.57 -0.57", "N 1.41 -0.59 -1.41", "N 1.41 1.41 0.59", "N -0.59 1.41 -1.41", "B -1.56 -1.56 -0.55", "B -1.56 0.55 1.56", "B 0.55 -1.56 1.56"]}, {"method": "HSE06", "charge": 1, "stable_for_fermi_levels_eV": [4.23, 4.67], "net_spin_μB": 1, "structure": "One S lies on a 4-fold site of N, with 3 B at 1.79 Å and 1 Si at 2.06 Å. One Si lies 0.47 Å from a 4-fold site of B, with 3 N at 1.68 Å and 1 S at 2.06 Å. Those two atoms are 2.06 Å apart. Its largest moments, in μB, are 0.31 on Si.", "energy_eV": {"HSE06": -989.647}, "of_which_Kumagai_Oba_correction_eV": 0.44, "nearest_atoms": ["S -0.59 -0.59 0.59", "Si 0.59 0.59 -0.59", "N 1.33 -0.73 -1.33", "N -0.73 1.33 -1.33", "N 1.33 1.33 0.73", "B -1.62 0.46 1.62", "B 0.46 -1.62 1.62", "B -1.62 -1.62 -0.46"]}, {"method": "HSE06", "charge": 0, "stable_for_fermi_levels_eV": [4.67, 5.79], "net_spin_μB": 0, "structure": "One Si lies 0.63 Å from a 4-fold site of B, with 3 N at 1.64 to 1.74 Å, 1 B at 1.93 Å and 1 S at 2.14 Å. One S lies on a 4-fold site of N, with 3 B at 1.78 to 1.80 Å and 1 Si at 2.14 Å. Those two atoms are 2.14 Å apart. Of the host's other atoms, these have drawn apart: B–N from 1.56 to 2.18 Å.", "energy_eV": {"HSE06": -984.974}, "of_which_Kumagai_Oba_correction_eV": 0, "nearest_atoms": ["Si -0.66 0.52 0.66", "S 0.66 -0.52 -0.66", "N -1.06 -1.02 1.06", "N 0.75 1.37 1.25", "N -1.25 1.37 -0.75", "B 1.70 0.48 -1.70", "B -0.36 -1.57 -1.71", "B 1.71 -1.57 0.36", "B -2.02 0.68 2.02"], "next_state_found": {"method": "HSE06", "higher_by_eV": {"HSE06": 0.12}, "net_spin_μB": 0, "structure": "One S lies on a 4-fold site of N, with 3 B at 1.78 to 1.79 Å and 1 Si at 2.07 Å. One Si lies 0.50 Å from a 4-fold site of B, with 3 N at 1.70 Å, 1 B at 1.86 Å and 1 S at 2.07 Å. Those two atoms are 2.07 Å apart."}}, {"method": "HSE06", "charge": -2, "stable_for_fermi_levels_eV": null, "net_spin_μB": 0, "structure": "One S lies on a 4-fold site of N, with 3 B at 1.77 to 2.14 Å and 1 Si at 2.04 Å. One Si lies 0.42 Å from a 4-fold site of B, with 3 N at 1.71 Å, 1 B at 1.86 Å and 1 S at 2.04 Å. Those two atoms are 2.04 Å apart. Of the host's other atoms, these have drawn together: B–B from 2.55 to 1.62 Å. Of the host's other atoms, these have drawn apart: B–N from 1.56 to 2.13 Å and N–B from 1.56 to 2.22 Å.", "energy_eV": {"HSE06": -972.385}, "of_which_Kumagai_Oba_correction_eV": 0.423}], "search": {"charges_tried": [-2, -1, 0, 1, 2, 3, 4], "r2SCAN_relaxations_in_the_small_cell": 320, "r2SCAN_relaxations_in_the_main_cell": 30, "HSE06_relaxations": 10}, "host_crystal": {"lattice": "relaxed in r²SCAN", "primitive_cell_Å": ["1.8048 -1.8048 0.0000", "-1.8048 0.0000 -1.8048", "1.8048 1.8048 0.0000"], "atoms_Å": ["B 0.0000 0.0000 0.0000", "N 0.9024 -0.9024 -0.9024"], "static_permittivity_in_r2SCAN_xx_yy_zz": [6.9, 6.9, 6.9], "supercells": {"small": {"atoms": 96, "nearest_image_Å": 8.8}, "main": {"atoms": 216, "nearest_image_Å": 10.8, "matrix": [[-3, 0, 3], [-3, 0, -3], [-3, -6, -3]], "k_point": [0.23, -0.23, -0.25]}, "large": {"atoms": 512, "nearest_image_Å": 14.4}}}, "run_times": ["search of many r²SCAN relaxations, four at a time, in the small cell, 11 runs (96 atoms): 203 to 700 s each on 16 vCPUs (AMD EPYC).", "r²SCAN relaxation, in the main cell, 32 runs: 24 to 161 s each on 8 vCPUs (AMD EPYC, Intel Xeon).", "HSE06 band edges, in the primitive cell (2 atoms): 5 s on 32 vCPUs (AMD EPYC).", "r²SCAN band edges, in the primitive cell, 2 runs (2 atoms): 6 to 28 s each on 32 vCPUs (AMD EPYC).", "HSE06 relaxation, in the main cell, 11 runs: 4 to 10 s each on one H100.", "r²SCAN relaxation, in the large cell, 4 runs: 4 to 8 s each on one H100.", "PBE0 relaxation, in the main cell, 4 runs: 4 to 6 s each on one H100.", "PBE0 band edges, in the primitive cell (2 atoms): 5 s on 32 vCPUs (AMD EPYC)."]}